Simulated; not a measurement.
{"material": "perovskite BaTiO₃, as a (001) film at −2% biaxial strain", "wanted": "its permittivity, soft modes and gap, as a capacitor's dielectric", "series": ["perovskite ATiO₃, as a (001) film at −2% biaxial strain: A changes", "perovskite BaTiO₃, as a (001) film under biaxial strain: the strain changes", "perovskite BaTiO₃, as a (hkl) film at −2% biaxial strain: the film's plane changes", "perovskite BaMO₃, as a (001) film at −2% biaxial strain: M changes"], "method": "Plane-wave PAW DFT in VASP 6.6.1 (a patched build, r10), at 0 K and without spin, in a neutral periodic cell, Ba₄Ti₄O₁₂. It has a cutoff of 600 eV, mostly the GW potentials, a correction for Pulay stress, and 16 k-points, moved a quarter of a step off Γ. The learned potential PET-MAD searched for distortions from 34 shaken starts, in 2 orientations, and PBEsol relaxed its lowest minimum. Each functional relaxed the atoms and the lattice itself, and went on downhill wherever a vibration at Γ was unstable, alone or with a strain, whose stiffness was taken from the learned potential. So only distortions with this cell's period were tried. The film is a bulk cell with no surfaces, which can stretch and shear out of its plane. Its strain is counted from the stress-free cell's lattice in the same functional, made cubic at its own volume, and is positive in tension. Force constants are by central differences: along all 57 directions in PBEsol, and along the soft and polar ones (14 in r²SCAN+rVV10 and 14 in the LDA) in the others, with PBEsol's between the rest. Optical permittivities and Born charges are by perturbation theory, which VASP doesn't have for meta-GGAs. So each permittivity that is labelled r²SCAN+rVV10 has that functional's structure and forces, but PBEsol's optical part and Born charges on that structure. For fields of 1 MV/cm, the atoms are relaxed at fixed strain under the field's forces on their zero-field Born charges, with the symmetry that the field leaves. Gaps are on a finer mesh through Γ. A hybrid's is for the r²SCAN+rVV10 structure, as PBEsol's gap there plus the hybrid's change from it on a coarse mesh. The dielectric-dependent hybrid is PBE0 with its share of exact exchange set to 1 over PBEsol's mean optical permittivity there.", "definitions": "Permittivities are relative and at fixed strain, for one domain with classical ions at 0 K, and have no part from moving walls, hopping defects or carriers. a, b and c are the conventional axes of the ideal perovskite structure, as this cell deforms them. Where it shears them, values along a, b and c are along the three perpendicular directions that lie nearest to them. A mean is a third of the trace. A numerical range is for every force constant being 0.1 eV/Å² stiffer or softer, and a permittivity is given as over a value where a direction that carries a dipole is too flat to resolve. The permittivity between two fields is the change in electric displacement over the change in field, each applied to the relaxed cell. An axis's soft mode is the lowest transverse vibration that gives at least a tenth of the ions' permittivity along it, or else the one that gives most. Where several give about a tenth, a slight change in the forces can change which that is. Even with no strain, a film's plane can split equal vibrations, and so their share. A negative frequency is an imaginary one. A polar distortion is one that allows a polarisation which the ions on their ideal sites wouldn't, and may be only a dopant's off-centring. Shifts are from the nearest ideal sites, less the anions' mean shift. Their polarisation has no part from the electrons, and includes that of the atoms that move around a dopant or vacancy, which isn't ferroelectricity. Space groups hold within 0.012 Å, and coordinations are Hoppe's effective ones. A cell's framework is the bonds of the cations on Ti's sites, up to 1.3 times each one's mean length. The cell counts as its phase while it keeps most of the ideal framework's bonds, gains few others, and keeps roughly its shape, so it may be tilted, distorted, or rebuilt around a dopant.", "known_errors": ["Against measurements, where the first method is judged by marks that were set beforehand. In these checks alone, a cell with any polar distortion counts as having a 1/ε of 0, since none of the measured crystals is ferroelectric.", "1/ε of titanates and KTaO₃ at room temperature, in r²SCAN+rVV10, PBEsol and the LDA: 5 values are off by a mean 46%, 61% and 32%, or with signs −43%, −61% and −12% (mark 20%). That misses. Scored again afterwards, with each polar cell's own permittivity: 5 values are off by a mean 36%, 42% and 32%, or with signs −33%, −41% and −12%.", "1/ε of rutile, titanates and BaZrO₃ under 50 K, in r²SCAN+rVV10, PBEsol and the LDA: 6 values are off by a mean 32%, 49% and 31%, or with signs −27%, −49% and −2.7% (mark 20%). That misses.", "1/ε between undoped oxides or their axes, in r²SCAN+rVV10, PBEsol and the LDA: 20 changes are off by 23%, 24% and 26% of their mean size (mark 50%); the sign is right in 20, 20 and 20 of 20 (mark 80%). That passes. Scored again afterwards, with each polar cell's own permittivity: 20 changes are off by 24%, 26% and 26% of their mean size; the sign is right in 20, 19 and 20 of 20.", "Whether a crystal, alloy or strained film is ferroelectric when cold, in r²SCAN+rVV10, PBEsol and the LDA: it's right in 17, 15 and 17 of 19 (mark 80%). That passes.", "Anatase's soft mode under strain, with no measurement on strained rutile, in r²SCAN+rVV10, PBEsol and the LDA: 3 changes are off by 113%, 121% and 62% of their mean size (mark 50%); the sign is right in 3, 3 and 3 of 3 (mark 100%). That misses.", "SrTiO₃'s permittivity between ±1 MV/cm at room temperature, from a fit that is probably extrapolated, and which of two directions in rutile a field lowers more, in r²SCAN+rVV10, PBEsol and the LDA: 1 value is off by 39%, 54% and 17%, or with signs 39%, 54% and 17% (mark 30%); the sign is right in 1, 1 and 1 of 1 (mark 100%). That misses.", "Undoped oxides' soft modes at room temperature, in r²SCAN+rVV10, PBEsol and the LDA: 11 values are off by a mean 17%, 27% and 15%, or with signs −14%, −27% and −9% (mark 15%). That misses.", "Lattice constants from rutile to RuO₂, IrO₂ and SnO₂, in r²SCAN+rVV10, PBEsol and the LDA: 6 changes are off by 10%, 17% and 16% of their mean size (mark 20%); the sign is right in 6, 6 and 6 of 6 (mark 100%). That passes.", "Undoped oxides' lattice constants at room temperature, in r²SCAN+rVV10, PBEsol and the LDA: 12 values are off by a mean 0.2%, 0.3% and 1.2%, or with signs −0.2%, −0.3% and −1.2% (mark 0.5%). That passes.", "Undoped oxides' optical permittivity, which for the first method is PBEsol's on its structure, in r²SCAN+rVV10, PBEsol and the LDA: 7 values are off by a mean 15%, 16% and 15%, or with signs 15%, 16% and 15% (mark 10%). That misses.", "Undoped oxides' gaps, mostly optical ones, in HSE06, the dielectric-dependent hybrid, r²SCAN+rVV10, PBEsol and the LDA: 18 values are off by a mean 8%, 6%, 29%, 42% and 40%, or with signs −2.6%, 3.0%, −29%, −42% and −40% (mark 10%); 11 changes are off by 38%, 20%, 38%, 48% and 43% of their mean size (mark 50%); the sign is right in 10, 11, 10, 9 and 10 of 11 (mark 80%). That passes.", "A ferroelectric cell's permittivity is that of one frozen domain. So a dopant or strain that makes it more polar can lower it here, and yet raise it at room temperature, by bringing the Curie point nearer. No such permittivity has a check against measurements.", "A finer k-mesh moved a soft mode's force constant by up to 0.1 eV/Å² in rutile, anatase and SrTiO₃, which is about 3% of a permittivity of 100, and 30% of one of 1,000. Equivalent axes can differ by as much. Four cases were repeated whole on finer meshes, which moved their gaps by under 1%.", "In the first 63 repeats in Quantum ESPRESSO, with other potentials, PBEsol's 1/ε differed by a median 3%. Soft crystals differed more: KTaO₃'s permittivity was about 330 here and 2,500 there, and BaO's 109 and 75.", "The learned potential slightly favours polar forms. Of the first 135 cells that were searched again from another seed, two ended lower, by 1 and 4 meV per formula unit. "], "doubts": ["Some of these results are doubtful; see the notes after them."], "static_permittivity_normal_to_the_film": {"r²SCAN+rVV10": 21.2, "PBEsol": 23.5, "LDA": 26.9}, "static_permittivity_along_a_b_c": {"r²SCAN+rVV10": [310, 310, 21.2], "PBEsol": [244, 244, 23.5], "LDA": [120, 120, 26.9]}, "mean_static_permittivity": {"r²SCAN+rVV10": 214, "PBEsol": 171, "LDA": 88.7}, "optical_permittivity_along_a_b_c": {"PBEsol on the r²SCAN+rVV10 structure": [6.33, 6.33, 5.42], "PBEsol": [6.34, 6.34, 5.47], "LDA": [6.46, 6.46, 5.65]}, "normal to the film": {"static_permittivity's_numerical_range": {"r²SCAN+rVV10": [21.0, 21.3], "PBEsol": [23.2, 23.7], "LDA": [26.6, 27.2]}, "permittivity_between_fields_of_±1_MV_per_cm": {"r²SCAN+rVV10": 21.2, "PBEsol": 23.5, "LDA": 26.9}, "polarisation_gained_in_each_field_uC_per_cm2": {"r²SCAN+rVV10": [1.82, 1.75], "PBEsol": [2.03, 1.95], "LDA": [2.37, 2.21]}, "energy_stored_in_each_field_J_per_cm3": {"r²SCAN+rVV10": [0.91, 0.87], "PBEsol": [1.02, 0.96], "LDA": [1.2, 1.06]}}, "soft_mode_along_a_b_c_per_cm": {"r²SCAN+rVV10": [90, 90, 175], "PBEsol": [102, 102, 165], "LDA": [150, 150, 177]}, "its_share_of_the_ions'_permittivity": {"r²SCAN+rVV10": [0.99, 0.99, 0.4], "PBEsol": [0.99, 0.99, 0.43], "LDA": [0.97, 0.97, 0.35]}, "the_cell's_lowest_and_highest_optical_vibration_per_cm": {"PBEsol": [92, 782]}, "gap_eV": {"r²SCAN+rVV10": 2.25, "PBEsol": 1.86, "LDA": 1.86, "HSE06": 3.37, "dielectric-dependent hybrid": 3.35}, "dielectric-dependent_hybrid's_share_of_exact_exchange": 0.166, "space_group": {"r²SCAN+rVV10": "P4mm, with a polar distortion", "PBEsol": "P4mm, with a polar distortion", "LDA": "P4mm, with a polar distortion"}, "a_b_c_A": {"r²SCAN+rVV10": [3.926, 3.926, 4.131], "PBEsol": [3.91, 3.91, 4.114], "LDA": [3.869, 3.869, 4.057]}, "angles_deg": {"r²SCAN+rVV10": [90.0, 90.0, 90.0], "PBEsol": [90.0, 90.0, 90.0], "LDA": [90.0, 90.0, 90.0]}, "volume_per_formula_unit_A3": {"r²SCAN+rVV10": 63.66, "PBEsol": 62.91, "LDA": 60.73}, "mean_polar_shift_of_Ti_along_a_b_c_A": {"r²SCAN+rVV10": [0.0, 0.0, -0.195], "PBEsol": [0.0, 0.0, -0.192], "LDA": [0.0, 0.0, -0.165]}, "polarisation_of_the_ions'_shifts_by_formal_charges_uC_per_cm2": {"r²SCAN+rVV10": 25.6, "PBEsol": 25.7, "LDA": 22.7}, "mean_angle_at_the_anions_that_join_octahedra_deg": {"r²SCAN+rVV10": 173.3, "PBEsol": 173.3, "LDA": 174.0}, "as_a_film": {"normal_along_a_b_c": [0.0, 0.0, 1.0], "mean_stress_in_the_plane_GPa": {"r²SCAN+rVV10": -3.3, "PBEsol": -3.5, "LDA": -5.4}, "energy_over_the_stress-free_cell_meV_per_formula_unit": {"r²SCAN+rVV10": 20.7, "PBEsol": 21.7, "LDA": 33.8}}, "what_explains_them_in_r²SCAN+rVV10": {"by_element": {"Ba": {"mean_bond_A": 2.818, "shortest_bond_A": 2.781, "coordination": 11.8, "largest_shift_A": 0.12, "mean_PBEsol_born_charge_along_a_b_c_e": [2.75, 2.75, 2.89]}, "Ti": {"mean_bond_A": 1.943, "shortest_bond_A": 1.825, "coordination": 5.2, "largest_shift_A": 0.2, "mean_PBEsol_born_charge_along_a_b_c_e": [6.97, 6.97, 5.17]}, "O": {"largest_shift_A": 0.04, "mean_PBEsol_born_charge_along_a_b_c_e": [-3.24, -3.24, -2.69]}}, "framework's_bonds": {"ideal": 24, "lost": 0, "new": 0}, "valence_edge": {"over_the_mean_potential_at_the_oxygen_cores_eV": 122.29, "elements'_shares": {"O": 0.99}}, "conduction_edge": {"over_the_mean_potential_at_the_oxygen_cores_eV": 124.54, "elements'_shares": {"Ti": 0.97}}}, "changes": {"from": "perovskite BaTiO₃, as a (001) film at 0% biaxial strain", "1000 over the static permittivity normal to the film": {"r²SCAN+rVV10": 26.7, "PBEsol": 24.6, "LDA": 26.2, "methods_agree_on_the_sign": "yes"}, "1000 over the mean static permittivity": {"r²SCAN+rVV10": -15.6, "PBEsol": -11.8, "LDA": 0.2, "methods_agree_on_the_sign": "too close to tell"}, "the permittivity between fields of ±1 MV/cm normal to the film": {"r²SCAN+rVV10": -31.1, "PBEsol": -41.4, "LDA": -233.1, "methods_agree_on_the_sign": "yes"}, "the gap, in eV": {"r²SCAN+rVV10": -0.5, "PBEsol": -0.45, "LDA": -0.27, "HSE06": -0.49, "dielectric-dependent hybrid": -0.52, "methods_agree_on_the_sign": "yes"}}, "r²SCAN+rVV10_structure": {"cell_A": [[3.926, 3.926, 0.0], [3.926, -3.926, 0.0], [0.0, 0.0, -8.262]], "fractional_positions": {"Ba": "0.0000 0.0000 0.5067; 0.0000 0.0000 0.0067; 0.5000 0.5000 0.5067; 0.5000 0.5000 0.0067", "Ti": "0.0000 0.5000 0.7661; 0.0000 0.5000 0.2661; 0.5000 0.0000 0.7661; 0.5000 0.0000 0.2661", "O": "0.0000 0.5000 0.4870; 0.0000 0.5000 0.9870; 0.2500 0.2500 0.7451; 0.5000 0.0000 0.4870; 0.2500 0.2500 0.2451; 0.5000 0.0000 0.9870; 0.2500 0.7500 0.7451; 0.2500 0.7500 0.2451; 0.7500 0.2500 0.7451; 0.7500 0.7500 0.7451; 0.7500 0.2500 0.2451; 0.7500 0.7500 0.2451"}}, "notes_on_the_results": {"doubts": ["In r²SCAN+rVV10, PBEsol and the LDA the cell is polar, so its permittivity may be a frozen ferroelectric's, and far from that at room temperature."]}, "run_times": ["a search with the learned potential PET-MAD, 2 runs (20 atoms): 81 to 107 s each on 16 vCPUs (AMD EPYC).", "PBEsol relaxation in VASP, 6 runs (20 atoms): 166 to 488 s each on 16 vCPUs (AMD EPYC, Intel Xeon).", "PBEsol forces on displaced atoms in VASP, 3 runs (20 atoms): 673 to 845 s each on 16 vCPUs (AMD EPYC, Intel Xeon).", "r²SCAN+rVV10 relaxation in VASP, 2 runs (20 atoms): 628 to 647 s each on 16 vCPUs (AMD EPYC, Intel Xeon).", "PBEsol permittivity and Born charges by perturbation theory in VASP, 3 runs (20 atoms): 577 to 1,120 s each on 16 vCPUs (AMD EPYC, Intel Xeon).", "r²SCAN+rVV10 forces on displaced atoms in VASP, 4 runs (20 atoms): 467 to 859 s each on 16 vCPUs (AMD EPYC).", "r²SCAN+rVV10 relaxation under constant forces in VASP, 2 runs (20 atoms): 647 to 1,113 s each on 16 vCPUs (AMD EPYC, Intel Xeon).", "r²SCAN+rVV10 levels on a fine mesh in VASP (20 atoms): 296 s on 16 vCPUs (Intel Xeon).", "PBEsol relaxation under constant forces in VASP, 2 runs (20 atoms): 205 to 273 s each on 16 vCPUs (AMD EPYC).", "PBEsol levels on a fine mesh in VASP, 3 runs (20 atoms): 129 to 291 s each on 16 vCPUs (AMD EPYC, Intel Xeon).", "LDA relaxation in VASP, 2 runs (20 atoms): 172 to 174 s each on 16 vCPUs (AMD EPYC, Intel Xeon).", "LDA forces on displaced atoms in VASP, 2 runs (20 atoms): 436 to 547 s each on 16 vCPUs (AMD EPYC).", "LDA permittivity and Born charges by perturbation theory in VASP (20 atoms): 759 s on 16 vCPUs (AMD EPYC).", "LDA relaxation under constant forces in VASP, 2 runs (20 atoms): 121 to 200 s each on 16 vCPUs (AMD EPYC, Intel Xeon).", "LDA levels on a fine mesh in VASP (20 atoms): 201 s on 16 vCPUs (AMD EPYC).", "HSE06 single point in VASP, 2 runs (20 atoms): 410 to 423 s each on 32 vCPUs (AMD EPYC).", "dielectric-dependent hybrid single point in VASP (20 atoms): 352 s on 32 vCPUs (AMD EPYC)."]}